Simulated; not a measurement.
{"formula": "Zr5GeSb3", "space_group": "P6_3/mcm", "property": "phonon-limited electrical resistivity", "method": {"name": "Harmonic phonons and their coupling to the electrons by linear response in PBEsol, with spin–orbit coupling, and then the Boltzmann equation, whose result our own script scales to the converged plasma energy", "program": "dft", "known_error": "In our tests on 16 heavy metals it gave 0.6 to 1.3 times the measured resistivities, and typically 0.85 times."}, "notes": ["The mesh of phonons stands for a supercell 12 Å wide. The electrons' smearing of 0.4 eV, with which the phonons were calculated, can hide a weak charge-density wave. For the sums over the Fermi surface, the phonons and their coupling were interpolated onto a much denser mesh.", "The resistivity that is given without an axis is the inverse of the conductivity's mean over directions, the mean free path is a mean too, and the plasma energy a root mean square.", "In our tests on 19 superconductors, which were without spin–orbit coupling, λ in PBEsol missed the value inferred from experiment by a factor of 1.4 on average.", "It's in PBEsol since we don't run r²SCAN's linear response with spin–orbit coupling."], "caution": "Some of these results are doubtful; see the notes after them.", "values": {"resistivity_300K_microohm_cm": 62, "resistivity_by_axis_300K_microohm_cm": {"a": 79, "c": 44}, "resistivity_rise_300K_percent_per_K": 0.36, "resistivity_77K_microohm_cm": 9.5, "resistivity_of_8nm_wire_along_best_of_three_axes_300K_microohm_cm": 66, "current_weighted_mean_free_path_300K_nm": 4.9, "drude_lifetime_300K_fs": 12, "electronic_thermal_conductivity_by_wiedemann_franz_300K_W_per_m_K": 12, "plasma_energy_eV": 2.5, "plasma_energy_by_axis_eV": {"a": 2.3, "c": 3.0}, "root_mean_square_fermi_speed_1e6_m_per_s": 0.31, "states_of_both_spins_at_fermi_level_per_eV_per_atom": 0.51, "electron_phonon_coupling_lambda": 0.37, "transport_electron_phonon_coupling": 0.37, "phonon_energy_below_which_half_of_the_transport_coupling_lies_meV": 18, "phonon_energy_below_which_half_of_the_resistivity_at_77K_lies_meV": 15}, "structure": {"cell": {"a": 8.666, "c": 5.867}, "sites": [["Zr", "4d", "1/3", "2/3", 0], ["Zr", "6g", 0.2643, 0, 0.25], ["Ge", "2b", 0, 0, 0], ["Sb", "6g", 0.6057, 0, 0.25]], "relaxed_in": "r²SCAN", "starting_structure": "a calculated one from the Materials Project"}, "ground_state": {"method": "r²SCAN", "program": "dft", "energy_above_hull_meV_per_atom": 0, "magnetic_order": "none"}, "notes_on_the_results": {"notes": ["The values aren't for the structure given, but for the one to which it relaxes again in PBEsol without spin–orbit coupling, where its volume is 3.1% smaller.", "In μΩ cm, the resistivity is 1207 times the transport coupling, λ_tr, over the square of the plasma energy in eV, times 0.96 for how fully 300 K excites the phonons, and times 0.95 for the rest: the current favours the states that scatter least, and the bands change within kT of the Fermi level. The rise with temperature and the value at 77 K are by Ziman's formula, which at 77 K lay 10 to 80% above the full Boltzmann equation in our tests.", "The wire is a square one along c, the best of three directions at right angles, whose walls scatter every electron diffusely. Wires in other directions may differ: in our two tests on cubic metals, they gave up to 7% more in NiAl, and about twice as much in ReO₃.", "The mean free path isn't scaled to the converged plasma energy, and its convergence with the mesh for the Fermi surface wasn't checked. With an eighth of the points on the mesh for the Fermi surface, the resistivity comes out 1% higher, and the wire's differs by 1%. The density of states on the mesh for the Fermi surface is 3% above the converged one, so λ is probably about as much too high. The figure that is given for the states at the Fermi level is the converged one, and not the mesh's. The phonons' own mesh wasn't refined."]}, "run_times": {"this_property": ["PBEsol single point, 2 runs (18 atoms): 9 s (36 k-points) and 27 s (324 k-points) on 4 vCPUs (AMD EPYC).", "PBEsol relaxation (18 atoms, 175 k-points, 6 steps): 12 s on 16 vCPUs (Intel Xeon).", "PBEsol+SOC DFPT electron–phonon coupling with its ground state, Boltzmann resistivity and Eliashberg equations (18 atoms, 6×6×6 k-mesh, 2×2×2 q-mesh, 14×14×14 fine k- and q-mesh): 84 min on 60 vCPUs (Intel Xeon).", "Together these used 84 vCPU-hours."]}}